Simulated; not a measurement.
{"series": "Hyperfine couplings: added H atoms in amorphous In–Ga–Zn oxide (In:Ga:Zn = 2:1:1)", "what_changes": "the site", "about": "These values are gathered from the members' own records, and the series may have further members that aren't given here. A pair of members is compared in the methods that have both. The methods disagree on it if two put it in opposite orders, each by more than any stated margin, and it's otherwise too close to tell if one is within that margin. Signs are counted likewise. A percentage is null where the mean size is within the margin. Agreement between methods doesn't show that they're right.", "quantities": [{"quantity": "the standard deviation of the whole ESR pattern at charge 0 (with a neutral H atom or a hole on O), in mT", "methods_and_checks": ["Plane-wave PAW DFT in VASP 6.6.1, with the potentials In_d, Ga_d_GW, Zn, O and H, at 450 eV, in a periodic amorphous cell of about 72 metal atoms, made self-consistent at the one k-point (¼, ¼, ¼). Each run begins with a rough one in PBEsol, which in a charged cell gives a BRMIX warning, as it starts from neutral atoms. Every run is a single point at a structure that r²SCAN relaxed in our DFT code, in a cell that a learned potential had quenched. A defect's structure is a minimum from a search about one site. It needn't be the lowest there, nor its charge the stable one. The cell has one defect for about 100 O, and a uniform background cancels any charge. Its O are matched to the perfect film's by the least movement, which also names any vacant site, and a distance from the defect is from the nearest of that site and its H. r²SCAN and LAK are meta-GGAs, and HSE06 is a screened hybrid. A hyperfine coupling, as ESR or ENDOR sees it, is between the cell's one unpaired electron and a nucleus, with the atoms at rest, scalar relativity and no spin–orbit coupling. It has an isotropic (Fermi contact) part and a dipolar one, and its principal values include both. The core's polarisation is included for O, and left out for the metals. The nuclear g-factors are 5.586 for ¹H, −0.758 for ¹⁷O, 1.231 for ¹¹⁵In, 1.344 for ⁶⁹Ga and 0.350 for ⁶⁷Zn, from PySCF's table. An atom's spin is that within its own sphere, so the atoms' spins add up to less than one, and H's small sphere holds only about 37% of a neutral H atom's. The spread is the share of the atoms over which the spin lies, by the participation ratio of their spins' sizes. The pattern's standard deviation is that in field of all the ESR lines together, resolved splittings included, from the couplings of all the cell's In, Ga and H, taken as those isotopes, over all directions, at a g of 2 and in a much greater field. It isn't one line's width, and where one nucleus gives most of it, ESR may see separate lines. In, Ga and Zn count as bonded to O within 2.65, 2.35 and 2.5 Å, and to H within 2.45, 2.2 and 2.25, and H to O within 1.3. Such a form is almost never the stable one, and many sites have none. Of about 2,100, 99% lay over the mean of the two neighbouring charges in HSE06, and a neutral H atom by 1.7 to 3.2 eV. In eight small radicals in r²SCAN, each element's largest principal values were on average within 3% of those of PySCF with all electrons. In another, whose spin lies in a p orbital of O, r²SCAN's isotropic part there was 50% too large, and HSE06's 4%. At a Zn with spin in its d shell, the core's term that is left out can exceed the isotropic coupling. In six defects' cells in r²SCAN, four k-points moved the largest isotropic coupling by at most 3%, though in three the gap closed, so a larger cell, which wasn't tried, might not hold the electron so. LAK's and HSE06's values are at r²SCAN's structure, and would differ at their own. No second code has repeated a film. Against the largest principal values at ten nuclei, of interstitial Zn in ZnSe, H in CaF₂, muonium in MgO and the radicals ZnH, GaO and InO, HSE06's median miss was 5%, with eight within 30%, which passes our bars of 15% and three quarters. r²SCAN's was 5%, and LAK's 6%. But the only Ga and In among them, in GaO and InO, were 46 and 68% too small in HSE06, 30 and 44% in r²SCAN, and 10 and 12% in LAK. We found no measured coupling of a vacancy, or in a film."], "members": [{"member": "cell 3, site 115", "r²SCAN": 20.3, "LAK": 19.7, "HSE06": 21.5}, {"member": "cell 3, site 140", "r²SCAN": 20.1, "LAK": 18.6, "HSE06": 25.4}, {"member": "cell 4, site 132", "note": "Its form relaxes to another structure in HSE06, and ionises.", "r²SCAN": 18.5, "LAK": 17.4, "HSE06": 22.9}, {"member": "cell 7, site 90", "note": "Its form relaxes to another structure in HSE06, and ionises."}, {"member": "cell 8, site 126"}]}, {"quantity": "¹H's isotropic coupling at an H that isn't a hydroxyl's at charge 0 (with a neutral H atom or a hole on O), in MHz", "methods_and_checks": ["Plane-wave PAW DFT in VASP 6.6.1, with the potentials In_d, Ga_d_GW, Zn, O and H, at 450 eV, in a periodic amorphous cell of about 72 metal atoms, made self-consistent at the one k-point (¼, ¼, ¼). Each run begins with a rough one in PBEsol, which in a charged cell gives a BRMIX warning, as it starts from neutral atoms. Every run is a single point at a structure that r²SCAN relaxed in our DFT code, in a cell that a learned potential had quenched. A defect's structure is a minimum from a search about one site. It needn't be the lowest there, nor its charge the stable one. The cell has one defect for about 100 O, and a uniform background cancels any charge. Its O are matched to the perfect film's by the least movement, which also names any vacant site, and a distance from the defect is from the nearest of that site and its H. r²SCAN and LAK are meta-GGAs, and HSE06 is a screened hybrid. A hyperfine coupling, as ESR or ENDOR sees it, is between the cell's one unpaired electron and a nucleus, with the atoms at rest, scalar relativity and no spin–orbit coupling. It has an isotropic (Fermi contact) part and a dipolar one, and its principal values include both. The core's polarisation is included for O, and left out for the metals. The nuclear g-factors are 5.586 for ¹H, −0.758 for ¹⁷O, 1.231 for ¹¹⁵In, 1.344 for ⁶⁹Ga and 0.350 for ⁶⁷Zn, from PySCF's table. An atom's spin is that within its own sphere, so the atoms' spins add up to less than one, and H's small sphere holds only about 37% of a neutral H atom's. The spread is the share of the atoms over which the spin lies, by the participation ratio of their spins' sizes. The pattern's standard deviation is that in field of all the ESR lines together, resolved splittings included, from the couplings of all the cell's In, Ga and H, taken as those isotopes, over all directions, at a g of 2 and in a much greater field. It isn't one line's width, and where one nucleus gives most of it, ESR may see separate lines. In, Ga and Zn count as bonded to O within 2.65, 2.35 and 2.5 Å, and to H within 2.45, 2.2 and 2.25, and H to O within 1.3. Such a form is almost never the stable one, and many sites have none. Of about 2,100, 99% lay over the mean of the two neighbouring charges in HSE06, and a neutral H atom by 1.7 to 3.2 eV. In eight small radicals in r²SCAN, each element's largest principal values were on average within 3% of those of PySCF with all electrons. In another, whose spin lies in a p orbital of O, r²SCAN's isotropic part there was 50% too large, and HSE06's 4%. At a Zn with spin in its d shell, the core's term that is left out can exceed the isotropic coupling. In six defects' cells in r²SCAN, four k-points moved the largest isotropic coupling by at most 3%, though in three the gap closed, so a larger cell, which wasn't tried, might not hold the electron so. LAK's and HSE06's values are at r²SCAN's structure, and would differ at their own. No second code has repeated a film. Against the largest principal values at ten nuclei, of interstitial Zn in ZnSe, H in CaF₂, muonium in MgO and the radicals ZnH, GaO and InO, HSE06's median miss was 5%, with eight within 30%, which passes our bars of 15% and three quarters. r²SCAN's was 5%, and LAK's 6%. But the only Ga and In among them, in GaO and InO, were 46 and 68% too small in HSE06, 30 and 44% in r²SCAN, and 10 and 12% in LAK. We found no measured coupling of a vacancy, or in a film."], "members": [{"r²SCAN": 836.0, "LAK": 810.0, "HSE06": 920.0}, {"r²SCAN": 756.0, "LAK": 741.0, "HSE06": 877.0}, {"note": "Its form relaxes to another structure in HSE06, and ionises.", "r²SCAN": 561.0, "LAK": 543.0, "HSE06": 676.0}, {"note": "Its form relaxes to another structure in HSE06, and ionises."}]}, {"quantity": "⁶⁷Zn's isotropic coupling at the metal with the most spin at charge 0 (with a neutral H atom or a hole on O), in MHz", "methods_and_checks": ["Plane-wave PAW DFT in VASP 6.6.1, with the potentials In_d, Ga_d_GW, Zn, O and H, at 450 eV, in a periodic amorphous cell of about 72 metal atoms, made self-consistent at the one k-point (¼, ¼, ¼). Each run begins with a rough one in PBEsol, which in a charged cell gives a BRMIX warning, as it starts from neutral atoms. Every run is a single point at a structure that r²SCAN relaxed in our DFT code, in a cell that a learned potential had quenched. A defect's structure is a minimum from a search about one site. It needn't be the lowest there, nor its charge the stable one. The cell has one defect for about 100 O, and a uniform background cancels any charge. Its O are matched to the perfect film's by the least movement, which also names any vacant site, and a distance from the defect is from the nearest of that site and its H. r²SCAN and LAK are meta-GGAs, and HSE06 is a screened hybrid. A hyperfine coupling, as ESR or ENDOR sees it, is between the cell's one unpaired electron and a nucleus, with the atoms at rest, scalar relativity and no spin–orbit coupling. It has an isotropic (Fermi contact) part and a dipolar one, and its principal values include both. The core's polarisation is included for O, and left out for the metals. The nuclear g-factors are 5.586 for ¹H, −0.758 for ¹⁷O, 1.231 for ¹¹⁵In, 1.344 for ⁶⁹Ga and 0.350 for ⁶⁷Zn, from PySCF's table. An atom's spin is that within its own sphere, so the atoms' spins add up to less than one, and H's small sphere holds only about 37% of a neutral H atom's. The spread is the share of the atoms over which the spin lies, by the participation ratio of their spins' sizes. The pattern's standard deviation is that in field of all the ESR lines together, resolved splittings included, from the couplings of all the cell's In, Ga and H, taken as those isotopes, over all directions, at a g of 2 and in a much greater field. It isn't one line's width, and where one nucleus gives most of it, ESR may see separate lines. In, Ga and Zn count as bonded to O within 2.65, 2.35 and 2.5 Å, and to H within 2.45, 2.2 and 2.25, and H to O within 1.3. Such a form is almost never the stable one, and many sites have none. Of about 2,100, 99% lay over the mean of the two neighbouring charges in HSE06, and a neutral H atom by 1.7 to 3.2 eV. In eight small radicals in r²SCAN, each element's largest principal values were on average within 3% of those of PySCF with all electrons. In another, whose spin lies in a p orbital of O, r²SCAN's isotropic part there was 50% too large, and HSE06's 4%. At a Zn with spin in its d shell, the core's term that is left out can exceed the isotropic coupling. In six defects' cells in r²SCAN, four k-points moved the largest isotropic coupling by at most 3%, though in three the gap closed, so a larger cell, which wasn't tried, might not hold the electron so. LAK's and HSE06's values are at r²SCAN's structure, and would differ at their own. No second code has repeated a film. Against the largest principal values at ten nuclei, of interstitial Zn in ZnSe, H in CaF₂, muonium in MgO and the radicals ZnH, GaO and InO, HSE06's median miss was 5%, with eight within 30%, which passes our bars of 15% and three quarters. r²SCAN's was 5%, and LAK's 6%. But the only Ga and In among them, in GaO and InO, were 46 and 68% too small in HSE06, 30 and 44% in r²SCAN, and 10 and 12% in LAK. We found no measured coupling of a vacancy, or in a film."], "members": [{"member": "cell 3, site 115, Zn 58 (4 O and 1 H)", "r²SCAN": -72.0, "LAK": -71.0, "HSE06": -71.0}, {"member": "cell 3, site 140, Zn 60 (4 O and 1 H)", "r²SCAN": -27.0, "LAK": -26.0, "HSE06": -30.0}, {"member": "cell 4, site 132, Zn 59 (4 O and 1 H)", "note": "Its form relaxes to another structure in HSE06, and ionises.", "r²SCAN": -43.0, "LAK": -43.0, "HSE06": -48.0}], "agreement": {"margin": 10.0, "all methods": {"on_each_member's_sign": {"agree": 3, "disagree": 0}, "on_each_pair's_order": {"agree": 3, "disagree": 0}}, "LAK against r²SCAN": {"on_each_member's_sign": {"agree": 3, "disagree": 0}, "on_each_pair's_order": {"agree": 3, "disagree": 0}, "mean_difference": 0.667, "mean_absolute_difference_as_percent_of_the_mean_size": 1.4, "mean_absolute_difference_in_changes_between_members_as_percent_of_their_mean_size": 2.2}, "HSE06 against r²SCAN": {"on_each_member's_sign": {"agree": 3, "disagree": 0}, "on_each_pair's_order": {"agree": 3, "disagree": 0}, "mean_difference": -2.33, "mean_absolute_difference_as_percent_of_the_mean_size": 6.3, "mean_absolute_difference_in_changes_between_members_as_percent_of_their_mean_size": 13.3}}}]}